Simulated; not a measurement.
{"formula": "Li2CaGeO4", "space_group": "I-42m", "property": "point defect", "of": {"defect": "Li on Ca's site"}, "method": {"name": "HSE06 supercell at one k-point, with the atoms held where r²SCAN left them after a search in PBEsol, and corrected for its size", "program": "VASP 6.6.1, with our DFT code for the band gap and the permittivities, and pydefect 0.10.1 for the correction", "known_error": "This sort of defect wasn't checked systematically, but donors' levels deeper than 0.1 eV were 0.3 eV from measured ones on average, and anion vacancies' 0.5 eV; it binds localised holes less deeply than our study in r²SCAN, by up to 2 eV in the widest gaps."}, "notes": ["Charges from +1 to −1 were calculated, in a supercell of 64 atoms whose images lie 9.8 Å apart. There, at one mean-value k-point, away from Γ, VASP relaxed eleven defect structures with PBEsol, and then, with r²SCAN, the best at each charge that the defect held. A relaxation stops, often at its first step in the second functional, once it is predicted to gain under 4 meV more in the first or 8 meV in the second, and that gain is counted. One that runs out of steps may have up to 50 meV left. The size correction (after Kumagai and Oba) uses a static permittivity of 8.2 to 12.1 by axis.", "This Li has no valence electron left to give once the defect's charge is −1, so at +1 the further holes are on the host's atoms. Only the nearest neighbours are listed, so longer bonds may be left out.", "The remaining notes are on the crystal's structure and ground state.", "The gap in r²SCAN is typically 20 to 30% too narrow, by our tests."], "caution": "Some of these results are doubtful; see the notes after them.", "structure": {"cell": {"a": 5.124, "c": 6.583}, "sites": [["Li", "4d", 0, 0.5, 0.25], ["Ca", "2a", 0, 0, 0], ["Ge", "2b", 0, 0, 0.5], ["O", "8i", 0.2019, 0.2019, 0.3508]], "relaxed_in": "r²SCAN", "starting_structure": "a measured one from the Crystallography Open Database"}, "values": {"host_band_gap_eV": 6.17, "stable_charges": [1, -1], "further_charges_may_be_stable": true, "transition_levels": [{"charges": "+1/-1", "above_valence_band_eV": 0.8, "below_conduction_band_eV": 5.38}]}, "ground_state": {"method": "r²SCAN", "program": "our DFT code", "energy_above_hull_meV_per_atom": 0, "magnetic_order": "none"}, "notes_on_the_results": {"notes": ["VASP then ran HSE06 on three of the defect's structures and on the perfect cell, with the atoms held. Those are the states that were stable in r²SCAN or might become so, and the hybrid hasn't tested any other charge. The valence-band top is the perfect cell's highest level, moved by r²SCAN's step from its k-point to the true top, and the gap of 6.2 eV is HSE06's by our DFT code.", "As the Fermi level rises through the gap, the defect's charge goes from +1 to −1. (+1/−1) lies 0.80 eV above the valence-band top and 5.38 eV below the conduction-band bottom. It takes more than one electron at once, but there the charge 0 lies 0.07 eV higher, so near that a negative U isn't shown.", "Counting from the valence-band top, the study from r²SCAN's energies, in the same gap, has (0/−1) at 1.39 eV. That study's energy at a charge of 0 isn't plain r²SCAN's, whose self-interaction tends to spread a carrier. The trapped hole's energy is taken from its orbital, as calculated in the same structure without that carrier.", "At a charge of −1, it has 5 O at 2.09 to 2.84 Å, where Ca had 8 O at 2.37 to 2.73 Å (of which 3 O are now 2.97 to 3.21 Å away), and lies 0.5 Å off the site. At a charge of +1, it has 6 O at 2.06 to 2.77 Å, where Ca had 8 O at 2.37 to 2.73 Å (of which 2 O are now 3.09 to 3.50 Å away), and lies 0.6 Å off the site, and 2 O atoms have moved 1.2 to 1.6 Å towards the defect's site, and two O have formed a bond of 1.52 Å.", "At a charge of +1, HSE06 leaves a force of 1.2 eV/Å, net of any in the perfect cell, on an atom, so that state might gain up to some tenths of an eV by relaxing. With self-interaction taken out, the study in r²SCAN traps a hole 1.39 eV from the valence-band top, at a charge of 0. Methods can differ by half an eV or more on such a carrier, even on one structure.", "No starting structure put a second hole into the first one's distortion, so a state with two may lie lower than any here, which would deepen its level or add one.", "HSE06 often makes so wide a gap too narrow, by a few tenths of an eV or, in the widest, by over 2 eV, so levels may lie further from one edge or both than is given, and one just inside the true gap may be missed."]}, "run_times": {"this_property": ["Our DFT code, r²SCAN single point (8 atoms, 5×5×5 k-mesh): 5 s on 4 vCPUs (AMD EPYC).", "Our DFT code, HSE06 single point with band energies (8 atoms, 75 k-points, bands at 3 k-points): 18 s on 16 vCPUs (AMD EPYC).", "Our DFT code, r²SCAN single point with band energies (8 atoms, 6×6×6 k-mesh, bands at 4 k-points): 7 s on 4 vCPUs (AMD EPYC).", "Our DFT code, r²SCAN DFPT Γ-point phonons, permittivity and Born charges with their ground state (8 atoms, 5×5×5 k-mesh, further k-points of its own for the field's response): 22 s on 4 vCPUs (AMD EPYC).", "pydefect, finite-size charge corrections, 23 runs: 2 to 3 s each on 4 vCPUs, summing to 60 s.", "Its runs, timed or not, include those on the perfect crystal, and the semilocal search for the defect's structures."]}}